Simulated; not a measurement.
{"formula": "Tl2Pb(TeO3)2", "space_group": "R-3m", "property": "refractive index and optical absorption", "method": {"name": "r²SCAN+rVV10 by independent particles, moved to HSE06's gap, without excitons, local fields, phonons or spin–orbit coupling", "program": "dft", "known_error": "In our tests on 54 crystals with direct gaps over 1.2 eV, it missed the refractive index measured below the gap by 3% on average, while Abbe numbers were about a quarter too high, and absorption near the edge was often only half the measured."}, "notes": ["Local fields would lower the index and the absorption most for light polarised perpendicular to its layers. In our tests on four layered semiconductors, that index less the one within the layers was 0.2 to 0.6 too high, so a large birefringence may be half the real one, and a small one many times too small or of the wrong sign. If p, d or f levels of Tl, Pb and Te form a band edge, spin–orbit coupling mixes them, which can shrink the spread between polarisations.", "The onsets share the error of HSE06's gap. In our tests on 150 semiconductors to which it gave 1 to 4 eV, HSE06 missed the measured gap by 0.3 eV on average, and was up to about 1 eV too narrow in ionic ones.", "The remaining notes are on the crystal's structure and ground state.", "The gap in r²SCAN+rVV10 is typically 20 to 30% too narrow, by our tests.", "With spin–orbit coupling a gap in r²SCAN+rVV10 is usually too narrow, so it needn't be nearer the real one than the gap without."], "caution": "Some of these results are doubtful; see the notes after them.", "values": {"refractive_index_at_long_wavelengths": 2.21, "electronic_permittivity": 4.88, "refractive_index_at_589_nm": 2.32, "refractive_index_at_589_nm_by_polarisation": {"across c": 2.33, "along c": 2.29}, "birefringence_at_long_wavelengths": 0.053, "birefringence_at_589_nm": 0.034, "abbe_number": 14, "onset_of_direct_absorption_at_1_per_μm_eV": 3.03, "onset_above_band_gap_eV": 0.0, "onset_of_direct_absorption_at_10_per_μm_eV": 3.78, "direct_absorption_at_589_nm_per_μm": 0, "efficiency_of_an_ideal_solar_cell_0.5_μm_thick_by_direct_absorption_percent": 4.0}, "structure": {"cell": {"a": 6.166, "c": 19.761}, "sites": [["Tl", "6c", 0, 0, 0.1875], ["Pb", "3a", 0, 0, 0], ["Te", "6c", 0, 0, 0.3795], ["O", "18h", 0.1577, 0.8423, 0.58]], "relaxed_in": "r²SCAN+rVV10", "starting_structure": "a calculated one from the Alexandria database"}, "ground_state": {"method": "r²SCAN+rVV10", "program": "dft", "energy_above_hull_meV_per_atom": 84, "magnetic_order": "none"}, "notes_on_the_results": {"notes": ["Every transition is moved up by 0.57 eV, which makes the least direct gap 3.03 eV, as in HSE06. That is also its band gap.", "The transition across r²SCAN+rVV10's least direct gap, at Γ, is allowed: its Kane energy 2|p|²/m is 2.66 eV, as a mean over polarisations (0.00 across c and 8.0 along c).", "Some polarisation reaches 1 per μm at 3.03 eV, and at 3.51 eV all of them do, a spread of 0.48 eV. By axis, it is first reached at 3.51 eV across c and 3.03 eV along c.", "Up to 10 eV, the mean ε₂, smoothed by 0.1 eV, has peaks of 6.7 at 6.5 eV and 6.4 at 8.1 eV.", "Sunlight (AM1.5G) offers 1.7 mA/cm² above the band gap of 3.03 eV, of which a film 500 nm thick on a mirror, with no reflection at its front, absorbs 1.6. With only the radiative loss of a perfect absorber with that gap, a film's efficiency would be 4.0%.", "Spin–orbit coupling, which is left out, narrows the least direct gap by 0.13 eV, and may move the onsets by as much."]}, "run_times": {"this_property": ["HSE06 single point with band energies (11 atoms, 50 k-points, bands at 4 k-points): 13 s on 16 vCPUs (AMD EPYC).", "r²SCAN+rVV10 single point with independent-particle optics (11 atoms, 108 k-points, 97 bands, k·p interpolation between the k-points): 24 s on 4 vCPUs (AMD EPYC).", "r²SCAN+rVV10 single point with independent-particle optics (11 atoms, 108 k-points, 1 k-point for the optics, 18 empty bands): 14 s on 4 vCPUs (AMD EPYC).", "Together these used 6.0 vCPU-minutes."]}}